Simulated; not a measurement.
{"formula": "CoGaCrO4", "space_group": "P4_122", "property": "infrared spectrum", "method": {"name": "r²SCAN+U (U = 2.3 eV on Co and 1 eV on Cr), from the harmonic vibrations at Γ and the Born charges, with those charges from Berry phases, and with the electronic permittivity in HSE06", "program": "dft", "known_error": "In our tests of r²SCAN on 200 measured infrared and Raman lines of 41 crystals, half of the frequencies were within 1.6% and nine in ten within 7%, soft ones worst, but no intensity was compared with a measurement; none of those tests was on a magnet."}, "notes": ["In our tests HSE06's electronic permittivity was 5% below the measured one in MnO, and 7 to 25% below PBEsol+U's in four oxides.", "By symmetry, the optical modes are 9A1 + 10B1 + 11B2, seen in Raman spectra alone; 11A2, seen in infrared spectra alone; and 20E, seen in both Raman and infrared spectra.", "Only a few kinds of bond are examined in naming a mode's motion, so it may also stretch others.", "The lines are at their harmonic, transverse frequencies. Stability away from Γ wasn't calculated. Intensities are areas, averaged over directions and for a mole of the formula as it's written. A relative one has the largest as 100, and is null where symmetry forbids the line. Brackets give the direction of the field that is absorbed. Only the main shares of the kinetic energy are given.", "The remaining notes are on the crystal's structure and ground state.", "In our tests on oxides, the gap in r²SCAN with a U missed measured ones by 0.5 eV on average, and was about as often too wide as too narrow.", "r²SCAN+U can choose the wrong magnetic order, or give one to a crystal that really has none."], "structure": {"cell": {"a": 5.915, "c": 8.361}, "sites": [["Co", "4c", 0.2515, 0.2515, 0.375], ["Ga", "4a", 0, 0.2482, 0], ["Cr", "4b", 0.5, 0.2484, 0], ["O", "8d", 0.0223, 0.2488, 0.7625], ["O", "8d", 0.249, 0.4741, 0.9883]], "relaxed_in": "r²SCAN+U (U = 2.3 eV on Co and 1 eV on Cr)", "starting_structure": "a calculated one from the Open Quantum Materials Database"}, "values": {"infrared_active_lines": 31, "strongest_line_cm-1": 447, "its_intensity_km_per_mol": 1357, "total_intensity_km_per_mol": 4609, "highest_polar_longitudinal_frequency_cm-1": 699, "lines": [{"frequency_cm-1": 131, "symmetry": "B1", "relative_intensity": null, "raman_active": true, "kinetic_energy": "Ga 45%, Co 41%"}, {"frequency_cm-1": 134, "symmetry": "B2", "relative_intensity": null, "raman_active": true, "kinetic_energy": "Ga 53%, Cr 19%, O 18%"}, {"frequency_cm-1": 136, "symmetry": "A2 (∥ c)", "relative_intensity": 0, "raman_active": false, "kinetic_energy": "Ga 44%, Cr 26%, O 20%"}, {"frequency_cm-1": 137, "symmetry": "A1", "relative_intensity": null, "raman_active": true, "kinetic_energy": "Co 49%, Ga 29%"}, {"frequency_cm-1": 157, "symmetry": "E (⊥ c)", "relative_intensity": 0, "raman_active": true, "kinetic_energy": "Ga 78%"}, {"frequency_cm-1": 170, "symmetry": "B1", "relative_intensity": null, "raman_active": true, "kinetic_energy": "Cr 44%, Ga 30%"}, {"frequency_cm-1": 182, "symmetry": "A2 (∥ c)", "relative_intensity": 0, "raman_active": false, "kinetic_energy": "Co 69%, Ga 25%"}, {"frequency_cm-1": 189, "symmetry": "B2", "relative_intensity": null, "raman_active": true, "kinetic_energy": "Co 81%"}, {"frequency_cm-1": 189, "symmetry": "E (⊥ c)", "relative_intensity": 1, "raman_active": true, "kinetic_energy": "Co 60%, Ga 26%"}, {"frequency_cm-1": 195, "symmetry": "A2 (∥ c)", "relative_intensity": 0, "raman_active": false, "kinetic_energy": "Co 61%, Cr 17%"}, {"frequency_cm-1": 196, "symmetry": "E (⊥ c)", "relative_intensity": 0, "raman_active": true, "kinetic_energy": "Co 91%"}, {"frequency_cm-1": 196, "symmetry": "B1", "relative_intensity": null, "raman_active": true, "kinetic_energy": "Co 92%"}, {"frequency_cm-1": 201, "symmetry": "E (⊥ c)", "relative_intensity": 2, "raman_active": true, "kinetic_energy": "Co 76%"}, {"frequency_cm-1": 221, "symmetry": "E (⊥ c)", "relative_intensity": 2, "raman_active": true, "kinetic_energy": "Ga 50%, Cr 37%"}, {"frequency_cm-1": 239, "symmetry": "B2", "relative_intensity": null, "raman_active": true, "kinetic_energy": "Ga 69%, Cr 19%"}, {"frequency_cm-1": 249, "symmetry": "A1", "relative_intensity": null, "raman_active": true, "kinetic_energy": "Ga 66%, Co 19%"}, {"frequency_cm-1": 249, "symmetry": "E (⊥ c)", "relative_intensity": 0, "raman_active": true, "kinetic_energy": "Cr 49%, O 21%, Ga 21%"}, {"frequency_cm-1": 259, "symmetry": "A2 (∥ c)", "relative_intensity": 5, "raman_active": false, "kinetic_energy": "Ga 39%, Cr 37%, O 19%"}, {"frequency_cm-1": 285, "symmetry": "B1", "relative_intensity": null, "raman_active": true, "kinetic_energy": "Co 44%, Cr 26%, Ga 16%"}, {"frequency_cm-1": 287, "symmetry": "B2", "relative_intensity": null, "raman_active": true, "kinetic_energy": "Cr 56%, Ga 24%, O 19%"}, {"frequency_cm-1": 298, "symmetry": "A1", "relative_intensity": null, "raman_active": true, "kinetic_energy": "Cr 53%, Co 29%, O 18%"}, {"frequency_cm-1": 330, "symmetry": "E (⊥ c)", "relative_intensity": 29, "raman_active": true, "kinetic_energy": "Ga 53%, Cr 20%, O 20%"}, {"frequency_cm-1": 337, "symmetry": "A2 (∥ c)", "relative_intensity": 0, "raman_active": false, "kinetic_energy": "O 35%, Ga 35%, Cr 15%"}, {"frequency_cm-1": 350, "symmetry": "E (⊥ c)", "relative_intensity": 0, "raman_active": true, "kinetic_energy": "O 87%", "motion": "stretches Ga–O"}, {"frequency_cm-1": 357, "symmetry": "A2 (∥ c)", "relative_intensity": 3, "raman_active": false, "kinetic_energy": "O 86%", "motion": "stretches Ga–O"}, {"frequency_cm-1": 371, "symmetry": "E (⊥ c)", "relative_intensity": 0, "raman_active": true, "kinetic_energy": "Cr 42%, O 34%, Ga 15%"}, {"frequency_cm-1": 371, "symmetry": "B2", "relative_intensity": null, "raman_active": true, "kinetic_energy": "O 88%", "motion": "stretches Ga–O"}, {"frequency_cm-1": 374, "symmetry": "A1", "relative_intensity": null, "raman_active": true, "kinetic_energy": "O 98%", "motion": "stretches Ga–O"}, {"frequency_cm-1": 400, "symmetry": "E (⊥ c)", "relative_intensity": 12, "raman_active": true, "kinetic_energy": "O 92%"}, {"frequency_cm-1": 405, "symmetry": "B2", "relative_intensity": null, "raman_active": true, "kinetic_energy": "O 51%, Ga 26%, Cr 23%", "motion": "stretches Ga–O"}, {"frequency_cm-1": 407, "symmetry": "A2 (∥ c)", "relative_intensity": 31, "raman_active": false, "kinetic_energy": "O 80%", "motion": "stretches Ga–O"}, {"frequency_cm-1": 417, "symmetry": "B1", "relative_intensity": null, "raman_active": true, "kinetic_energy": "O 94%", "motion": "stretches Ga–O"}, {"frequency_cm-1": 430, "symmetry": "B1", "relative_intensity": null, "raman_active": true, "kinetic_energy": "O 88%"}, {"frequency_cm-1": 433, "symmetry": "E (⊥ c)", "relative_intensity": 9, "raman_active": true, "kinetic_energy": "O 82%"}, {"frequency_cm-1": 434, "symmetry": "B2", "relative_intensity": null, "raman_active": true, "kinetic_energy": "O 77%, Cr 15%"}, {"frequency_cm-1": 447, "symmetry": "E (⊥ c)", "relative_intensity": 100, "raman_active": true, "kinetic_energy": "O 69%, Cr 30%", "motion": "stretches Ga–O"}, {"frequency_cm-1": 447, "symmetry": "A2 (∥ c)", "relative_intensity": 11, "raman_active": false, "kinetic_energy": "O 68%, Cr 26%", "motion": "stretches Ga–O"}, {"frequency_cm-1": 460, "symmetry": "A1", "relative_intensity": null, "raman_active": true, "kinetic_energy": "O 91%"}, {"frequency_cm-1": 467, "symmetry": "A2 (∥ c)", "relative_intensity": 38, "raman_active": false, "kinetic_energy": "O 71%, Cr 27%"}, {"frequency_cm-1": 469, "symmetry": "E (⊥ c)", "relative_intensity": 1, "raman_active": true, "kinetic_energy": "O 94%", "motion": "stretches Ga–O"}, {"frequency_cm-1": 481, "symmetry": "E (⊥ c)", "relative_intensity": 15, "raman_active": true, "kinetic_energy": "O 90%"}, {"frequency_cm-1": 489, "symmetry": "B2", "relative_intensity": null, "raman_active": true, "kinetic_energy": "Cr 55%, O 41%"}, {"frequency_cm-1": 495, "symmetry": "B1", "relative_intensity": null, "raman_active": true, "kinetic_energy": "O 92%"}, {"frequency_cm-1": 497, "symmetry": "E (⊥ c)", "relative_intensity": 0, "raman_active": true, "kinetic_energy": "O 95%"}, {"frequency_cm-1": 514, "symmetry": "A1", "relative_intensity": null, "raman_active": true, "kinetic_energy": "O 99%", "motion": "stretches Ga–O"}, {"frequency_cm-1": 517, "symmetry": "B2", "relative_intensity": null, "raman_active": true, "kinetic_energy": "O 99%", "motion": "stretches Ga–O"}, {"frequency_cm-1": 541, "symmetry": "A2 (∥ c)", "relative_intensity": 1, "raman_active": false, "kinetic_energy": "O 92%", "motion": "stretches Co–O"}, {"frequency_cm-1": 552, "symmetry": "B2", "relative_intensity": null, "raman_active": true, "kinetic_energy": "O 91%", "motion": "stretches Co–O"}, {"frequency_cm-1": 555, "symmetry": "E (⊥ c)", "relative_intensity": 8, "raman_active": true, "kinetic_energy": "O 81%", "motion": "stretches Ga–O"}, {"frequency_cm-1": 557, "symmetry": "B1", "relative_intensity": null, "raman_active": true, "kinetic_energy": "O 84%"}, {"frequency_cm-1": 561, "symmetry": "A1", "relative_intensity": null, "raman_active": true, "kinetic_energy": "O 84%"}, {"frequency_cm-1": 568, "symmetry": "B1", "relative_intensity": null, "raman_active": true, "kinetic_energy": "O 97%", "motion": "stretches Co–O and Ga–O"}, {"frequency_cm-1": 572, "symmetry": "E (⊥ c)", "relative_intensity": 44, "raman_active": true, "kinetic_energy": "O 83%", "motion": "stretches Co–O"}, {"frequency_cm-1": 572, "symmetry": "A1", "relative_intensity": null, "raman_active": true, "kinetic_energy": "O 97%", "motion": "stretches Co–O and Ga–O"}, {"frequency_cm-1": 578, "symmetry": "A2 (∥ c)", "relative_intensity": 22, "raman_active": false, "kinetic_energy": "O 84%", "motion": "stretches Co–O"}, {"frequency_cm-1": 595, "symmetry": "B1", "relative_intensity": null, "raman_active": true, "kinetic_energy": "O 99%"}, {"frequency_cm-1": 595, "symmetry": "E (⊥ c)", "relative_intensity": 0, "raman_active": true, "kinetic_energy": "O 99%"}, {"frequency_cm-1": 638, "symmetry": "E (⊥ c)", "relative_intensity": 1, "raman_active": true, "kinetic_energy": "O 93%", "motion": "stretches Co–O"}, {"frequency_cm-1": 668, "symmetry": "E (⊥ c)", "relative_intensity": 0, "raman_active": true, "kinetic_energy": "O 94%", "motion": "stretches Co–O"}, {"frequency_cm-1": 668, "symmetry": "B2", "relative_intensity": null, "raman_active": true, "kinetic_energy": "O 99%", "motion": "stretches Co–O and Ga–O"}, {"frequency_cm-1": 693, "symmetry": "A1", "relative_intensity": null, "raman_active": true, "kinetic_energy": "O 100%", "motion": "stretches Co–O"}]}, "ground_state": {"method": "r²SCAN+U", "program": "dft", "energy_above_hull_meV_per_atom": 2, "magnetic_order": "ferrimagnetic"}, "notes_on_the_results": {"notes": ["The Born charges, as means over directions and each element's atoms, are 2.32 for Co, 3.21 for Ga, 3.00 for Cr and −2.13 for O. A line's dipole needn't follow from the mean Born charges, since their principal values run from 2.76 to 3.97 for Ga and from 2.55 to 3.78 for Cr."]}, "run_times": {"this_property": ["r²SCAN+U finite-difference Γ-point phonons with their ground state (28 atoms, 36 k-points, spin-polarised): 5.8 min on 16 vCPUs (AMD EPYC).", "r²SCAN+U single point with Berry-phase polarisation (28 atoms, 48 k-points, spin-polarised): 40 s on 4 vCPUs (AMD EPYC).", "r²SCAN+U single point with Berry-phase polarisation, 21 runs (28 atoms, 48 k-points, spin-polarised): 23 to 37 s each on 16 vCPUs (AMD EPYC), summing to 10 min.", "HSE06 single point (28 atoms, 8 k-points, spin-polarised): 2.2 min on 16 vCPUs (AMD EPYC).", "HSE06 DFPT permittivity and Born charges with their ground state (28 atoms, 8 k-points, further k-points of its own for the field's response, spin-polarised): 5.8 min on 16 vCPUs (AMD EPYC).", "Together these used 6.5 vCPU-hours."]}}